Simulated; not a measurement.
{"formula": "SrIn2P2", "space_group": "P6_3/mmc", "property": "effective masses", "method": {"name": "r²SCAN+rVV10 without spin–orbit coupling or phonons, as the bare bands' conductivity masses, averaged over each edge's carriers at 300 K", "program": "The DFT code and BoltzTraP2 26.3.1", "known_error": "In our tests against HSE06 with spin–orbit coupling, r²SCAN's mean masses were 8% off for the electrons of 12 semiconductors and 13% off for the holes of nine, which were mostly too light."}, "notes": ["A carrier's mass is the harmonic mean over directions.", "The distance to the next band is the least at one k-point, among the states within 0.1 eV of the edge."], "caution": "The crystal's structure or ground state is in some doubt; see the notes after the results.", "values": {"electron_mass_mₑ": 0.12, "electron_masses_by_direction_mₑ": {"in the ab plane": 0.14, "along c": 0.095}, "electron_density_of_states_mass_mₑ": 0.11, "effective_density_of_conduction_states_at_300_K_per_cm3": 9.6e+17, "conduction_bottom_at": "Γ", "distance_to_the_next_conduction_band_eV": 0.66, "hole_mass_mₑ": 0.19, "hole_masses_by_direction_mₑ": {"in the ab plane": 0.61, "along c": 0.082}, "hole_density_of_states_mass_mₑ": 0.3, "effective_density_of_valence_states_at_300_K_per_cm3": 4.1e+18, "valence_top_at": "Γ", "distance_to_the_next_valence_band_eV": 0.98}, "structure": {"cell": {"a": 4.106, "c": 17.854}, "sites": [["Sr", "2a", 0, 0, 0], ["In", "4f", "1/3", "2/3", 0.1722], ["P", "4f", "1/3", "2/3", 0.6087]], "relaxed_in": "r²SCAN+rVV10", "starting_structure": "a measured one from the Crystallography Open Database"}, "ground_state": {"method": "r²SCAN+rVV10", "program": "dft", "energy_above_hull_meV_per_atom": 0, "magnetic_order": "none"}, "notes_on_the_results": {"notes": ["The remaining notes are on the crystal's structure and ground state.", "Learned potentials relaxed some other structures of this formula and put them higher, and DFT didn't calculate them, so one may still be lower.", "At its size, the gap in r²SCAN+rVV10 is typically 20 to 40% too narrow, by our tests, and can be under half the real one."]}, "run_times": {"this_property": ["r²SCAN+rVV10 single point with band energies (10 atoms, 128 k-points, bands at 28 k-points): 11 s on 4 vCPUs (AMD EPYC).", "r²SCAN+rVV10 single point with band energies, 5 runs (10 atoms, 128 k-points): from 5 s (bands at 49 k-points) to 18 s (bands at 320 k-points) on 16 vCPUs (AMD EPYC), summing to 52 s.", "BoltzTraP2, band interpolation and Boltzmann transport (10 atoms, 5 bands, 272 irreducible k-points): 21 s on 4 vCPUs (AMD EPYC).", "Together these used 16 vCPU-minutes."]}}